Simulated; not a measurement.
{"formula": "Rb7N12Cl", "space_group": "R-3", "property": "relaxed structure and formation energy", "method": {"name": "r²SCAN", "program": "dft", "known_error": "On compounds other than oxides and halides in our tests, it missed measured formation enthalpies by 0.06 eV per atom and volumes by 1.6% on average. Its competing phases and elements may have used any of our builds. Put on one zero, their energies agreed within 0.13 meV per atom in nine of ten, but about one magnetic run in fifty ended in another state."}, "notes": ["A learned potential took the relaxation's first steps, and DFT finished it. No distortion of lower symmetry was looked for, except any that an order of spins or orbitals brings, so the crystal may be unstable against one.", "The states at the Fermi level are averaged over about 0.1 eV.", "A label such as Rb1 counts that element's sites, in the structure's order.", "The formation energy is relative to bcc Rb, N₂ molecules and Cl₂ molecules.", "Our list of phases has no other structure of this formula, so none was compared.", "r²SCAN can give a metal moments that are too large, or that the real one lacks, and can choose the wrong order."], "structure": {"cell": {"a": 14.177, "c": 7.1}, "sites": [["Rb", "3a", 0, 0, 0], ["Rb", "18f", 0.0494, 0.2408, 0.6664], ["N", "18f", 0.0451, 0.244, 0.246], ["N", "18f", 0.0477, 0.2374, 0.0814], ["Cl", "3b", 0, 0, 0.5]], "relaxed_in": "r²SCAN", "before_relaxation": {"source": "a calculated one from the Alexandria database", "space_group": "R-3", "cell": {"a": 14.53, "c": 7.176}, "sites": [["Rb", "3a", 0, 0, 0], ["Rb", "18f", 0.0502, 0.2412, 0.665], ["N", "18f", 0.0444, 0.2447, 0.2447], ["N", "18f", 0.0473, 0.2362, 0.0806], ["Cl", "3b", 0, 0, 0.5]]}}, "values": {"formation_energy_eV_per_atom": -0.356, "energy_above_hull_meV_per_atom": 46, "cohesive_energy_eV_per_atom": 3.56, "band_gap_eV": 0.0, "states_at_fermi_level_per_eV_per_atom": 0.32, "unenhanced_sommerfeld_coefficient_mJ_per_K2_per_mol_of_atoms": 0.76, "density_g_per_cm3": 3.23, "volume_Å3_per_atom": 20.6, "magnetic_order": "ferromagnetic", "kind_of_order_is_decided_in_this_method": true, "net_moment_μB_per_formula_unit": 6.0, "dimensions_of_bonding": 3, "is_polar": false, "nearest_neighbours_Å": {"N–N": 1.17, "Rb–N": 2.95, "Rb–Cl": 3.34}, "neighbours": {"Rb1": "6 N at 3.14 Å and 2 Cl at 3.55 Å [6 more N at 3.63 Å]", "Rb2": "7 N at 2.95 to 3.27 Å and 1 Cl at 3.34 Å [2 more N at 3.45 to 3.52 Å]", "N1": "1 N at 1.17 Å and 4 Rb at 2.99 to 3.27 Å", "N2": "1 N at 1.17 Å and 4 Rb at 2.95 to 3.14 Å", "Cl": "8 Rb (6 at 3.34 and 2 at 3.55 Å)"}, "shortest_distances_of_other_pairs_Å": {"Rb–Rb": 3.85}, "lowest_mixture_of_other_formulas": [{"formula": "RbN2", "space_group": "Immm", "share_of_atoms": 0.9, "formation_energy_eV_per_atom": -0.199, "structure_is_from": "Alexandria"}, {"formula": "RbCl", "space_group": "Fm-3m", "share_of_atoms": 0.1, "formation_energy_eV_per_atom": -2.225, "structure_is_from": "the Materials Project"}], "energy_above_that_mixture_meV_per_atom": 46}, "notes_on_the_results": {"notes": ["The hull is built from a list of measured and predicted phases of these elements, in the same method. Most of those were relaxed by a learned potential and then loosely by DFT, which in a few left the potential's cell as it was. Where a further search of such a phase's structure and magnetic order ended lower and lowers the hull, that result counts."]}, "run_times": {"relaxation_and_ground_state": ["The learned potential PET-MAD, first guess at the structure, which DFT may not use (20 atoms): 9 s on 4 vCPUs (Intel Xeon).", "r²SCAN single point (20 atoms, 28 k-points, spin-polarised): 31 s on 4 vCPUs (Intel Xeon).", "r²SCAN single point, 11 runs: from 8 s (20 atoms, 135 k-points, light settings) to 2.1 min (20 atoms, 135 k-points, spin-polarised, light settings) on 16 vCPUs (Intel Xeon), summing to 7.9 min.", "r²SCAN relaxation, 4 runs (20 atoms, spin-polarised): from 31 s (112 k-points, 6 steps) to 4.5 min (54 k-points, 18 steps) on 16 vCPUs (Intel Xeon), summing to 7.8 min.", "r²SCAN single point with band energies, 2 runs (20 atoms, 640 k-points, spin-polarised): 59 s (bands at 12 k-points) and 94 s (bands at 112 k-points) on 16 vCPUs (Intel Xeon).", "Together these used 4.9 vCPU-hours."]}}